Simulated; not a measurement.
{"formula": "BiIn2GaS6", "space_group": "P2_1/m", "property": "spin–orbit splittings at the band edges", "method": {"name": "r²SCAN with spin–orbit coupling", "program": "dft", "known_error": "In our tests on 11 semiconductors with no atom heavier than tellurium, r²SCAN's split-off energies were typically 5% under the measured ones (in Carrier and Wei, arXiv:cond-mat/0403409), while its gaps are usually too narrow, and its spin splittings have had only one test against measurement (Sakano et al., arXiv:1205.3005)."}, "notes": ["The bands, and so the gap, were made self-consistent with spin–orbit coupling, with no atom moved.", "The crystal has an inversion, which with time reversal keeps every level twofold, so no band's spins are split.", "Coordinates of k are in the reciprocal axes of the conventional cell.", "The remaining notes are on the crystal's structure and ground state.", "Without spin–orbit coupling, the gap in r²SCAN+rVV10 of a compound of Pb, Bi or Po can be far wider than the real one, as it is in PbTe and Bi₂Te₃.", "With spin–orbit coupling a gap in r²SCAN+rVV10 is usually too narrow, so it needn't be nearer the real one than the gap without."], "values": {"r²SCAN_gap_without_the_coupling_eV": 2.24, "r²SCAN_gap_with_the_coupling_eV": 1.92, "valence_top_at": "near k = (0.49, 0.24, −0.49)", "conduction_bottom_at": "zone-boundary point k = (0.5, 0, 0)", "valence_spin_splitting_meV": 0, "valence_spin_splitting_coefficient_α_eV_Å": 0, "conduction_spin_splitting_meV": 0, "conduction_spin_splitting_coefficient_α_eV_Å": 0}, "structure": {"cell": {"a": 11.186, "b": 3.8, "c": 12.283, "beta": 116.81}, "sites": [["Bi", "2e", 0.0936, 0.25, 0.388], ["In", "2e", 0.2401, 0.25, 0.7764], ["In", "2e", 0.4498, 0.25, 0.3563], ["Ga", "2e", 0.6666, 0.25, 0.9058], ["S", "2e", 0.0109, 0.25, 0.7803], ["S", "2e", 0.2381, 0.25, 0.1309], ["S", "2e", 0.4584, 0.25, 0.7336], ["S", "2e", 0.6418, 0.25, 0.0769], ["S", "2e", 0.656, 0.25, 0.5688], ["S", "2e", 0.8593, 0.25, 0.396]], "relaxed_in": "r²SCAN+rVV10", "starting_structure": "a calculated one from the Materials Project"}, "ground_state": {"method": "r²SCAN+rVV10", "program": "dft", "energy_above_hull_meV_per_atom": 0, "magnetic_order": "none"}, "notes_on_the_results": {"notes": ["Without the coupling, neither edge is a threefold level that lies clear of the other bands, so no split-off energy is given."]}, "run_times": {"this_property": ["r²SCAN single point, 2 runs (20 atoms): 8 s (24 k-points) and 22 s (84 k-points) on 4 vCPUs (AMD EPYC 9R45).", "r²SCAN single point with band energies, 4 runs (20 atoms, 24 k-points): from 17 s (bands at 45 k-points) to 27 s (bands at 57 k-points) on 4 vCPUs, summing to 85 s.", "r²SCAN+SOC single point with band energies (20 atoms, 24 k-points, with a search for the band edges over many further k-points): 29 s on 16 vCPUs (AMD EPYC).", "Together these used 15 vCPU-minutes."]}}